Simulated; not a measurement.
{"formula": "CsTlTcF6", "space_group": "P4_2nm", "property": "a calculation that gave no result", "of": {"calculation": "magnetocrystalline anisotropy", "settings": {"functional": "r2SCAN", "self-consistent": false}}, "method": {"name": "magnetocrystalline anisotropy, for the crystal as relaxed in r²SCAN", "program": "dft"}, "notes": ["The remaining notes are on the crystal's structure and ground state.", "r²SCAN can choose the wrong magnetic order, or give one to a crystal that really has none."], "caution": "The crystal's structure or ground state is in some doubt; see the notes after the results.", "structure": {"cell": {"a": 5.761, "c": 12.02}, "sites": [["Cs", "2a", 0, 0, 0], ["Tl", "2a", 0, 0, 0.3252], ["Tc", "2a", 0, 0, 0.667], ["F", "4c", 0.1602, 0.1602, 0.5477], ["F", "4c", 0.1699, 0.1699, 0.7818], ["F", "4c", 0.2611, 0.2611, 0.1713]], "relaxed_in": "r²SCAN", "starting_structure": "a calculated one from the Alexandria database"}, "ground_state": {"method": "r²SCAN", "program": "dft", "energy_above_hull_meV_per_atom": 59, "magnetic_order": "ferromagnetic", "kind_of_order_is_decided_in_this_method": false}, "notes_on_the_results": {"notes": ["The anisotropy is not settled, since the spins' response to spin–orbit coupling could not be solved in second variation. Self-consistent runs, which don't need that response, weren't made.", "The remaining notes are on the crystal's structure and ground state.", "The magnetic order is undecided, since the lowest states are too close to rank with confidence.", "The gap depends on the order: in r²SCAN and on the same k-points, another state, with opposed spins and no net moment, has a gap that is 0.05 eV wider.", "Without a U, the gap in r²SCAN of a compound with moments on an open d shell can be several times too narrow."]}, "run_times": {"this_calculation": ["r²SCAN single point with force-theorem magnetic anisotropy, stopped by an error (18 atoms, 32 k-points, spin-polarised): 1.8 min on 16 vCPUs (Intel Xeon).", "r²SCAN single point (18 atoms, 32 k-points, spin-polarised): 70 s on 4 vCPUs (Intel Xeon).", "pymatgen, Ewald sums of magnetic dipoles: 2 s on 4 vCPUs (AMD EPYC).", "Together these used 33 vCPU-minutes."]}}